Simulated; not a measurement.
{"formula": "GaS", "space_group": "P-6m2", "property": "point defect", "of": {"defect": "S vacancy", "site": ["S", "2g", 0, 0, 0.3525]}, "method": {"name": "HSE06 supercell at one k-point, with the atoms held where r²SCAN+rVV10 left them after a search in PBEsol, and corrected for its size", "program": "VASP 6.6.1, with our DFT code for the band gap and the permittivities, and pydefect 0.10.1 for the correction", "known_error": "Seven anion vacancies' levels were 0.5 eV from measured ones on average."}, "notes": ["Charges from +2 to −2 were calculated, in a supercell of 56 atoms whose images lie 9.5 Å apart. There, at one mean-value k-point, away from Γ, VASP relaxed 16 defect structures with PBEsol, and then, with r²SCAN+rVV10, the best at each charge that the defect held. A relaxation stops, often at its first step in the second functional, once it is predicted to gain under 4 meV more in the first or 8 meV in the second, and that gain is counted. One that runs out of steps may have up to 50 meV left. The size correction (after Kumagai and Oba) uses a static permittivity of 5.4 to 9.5 by axis. Of two sites it is on the one that is lowest at a charge of 0, by 0.01 eV in PBEsol. Its other charges were started only there, and on another site its levels may differ.", "The remaining notes are on the crystal's structure and ground state.", "The gap in r²SCAN+rVV10 is typically 20 to 30% too narrow, by our tests."], "caution": "Some of these results are doubtful; see the notes after them.", "structure": {"cell": {"a": 3.58, "c": 15.522}, "sites": [["Ga", "2g", 0, 0, 0.0785], ["Ga", "2h", "1/3", "2/3", 0.4215], ["S", "2g", 0, 0, 0.3525], ["S", "2i", "2/3", "1/3", 0.1475]], "relaxed_in": "r²SCAN+rVV10", "starting_structure": "a calculated one from the Alexandria database"}, "values": {"host_band_gap_eV": 2.4, "stable_charges": [0, -1, -2], "transition_levels": [{"charges": "0/-1", "above_valence_band_eV": 1.8, "below_conduction_band_eV": 0.6}, {"charges": "-1/-2", "above_valence_band_eV": 2.28, "below_conduction_band_eV": 0.12}]}, "ground_state": {"method": "r²SCAN+rVV10", "program": "our DFT code", "energy_above_hull_meV_per_atom": 0, "magnetic_order": "none"}, "notes_on_the_results": {"notes": ["VASP then ran HSE06 on four of the defect's structures and on the perfect cell, with the atoms held. Those are the states that were stable in r²SCAN or might become so, and the hybrid hasn't tested any other charge. The valence-band top is the perfect cell's highest level, moved by r²SCAN's step from its k-point to the true top, and the gap of 2.4 eV is HSE06's by our DFT code.", "As the Fermi level rises through the gap, the defect's charge goes from 0 to −1, then −2. (0/−1) lies 1.80 eV above the valence-band top and 0.60 eV below the conduction-band bottom. (−1/−2) lies 2.28 eV above the valence-band top and 0.12 eV below the conduction-band bottom. No positive state was found to be stable in the gap (though the crossing (+1/0) lies only 0.02 eV inside the valence band).", "Counting from the valence-band top, the study from r²SCAN+rVV10's energies, in the same gap, has (0/−1) at 1.67 eV; (−1/−2) at 2.15 eV.", "At a charge of 0, its 3 nearest Ga (at first 2.33 Å away) move about 0.25 Å inwards. At a charge of −1, with one unpaired electron and 44% of the atoms' spin on two Ga, its 3 nearest Ga (at first 2.33 Å away) move by 0.2 to 0.5 Å inwards. At a charge of −2, its 3 nearest Ga (at first 2.33 Å away) move by 0.2 to 0.8 Å inwards.", "That near the conduction-band bottom, and at so high a charge, (−1/−2) may not lie in the gap at all, given the error of the correction for the cell's size."]}, "run_times": {"this_property": ["Our DFT code, r²SCAN single point, 2 runs (8 atoms): 7 s (98 k-points) and 10 s (363 k-points) on 4 vCPUs (AMD EPYC).", "Our DFT code, r²SCAN single point with band energies, 2 runs (8 atoms, 98 k-points): 8 s (bands at 12 k-points) and 11 s (bands at 53 k-points) on 4 vCPUs (AMD EPYC).", "Our DFT code, HSE06 single point with band energies (8 atoms, 98 k-points, bands at 3 k-points): 39 s on 16 vCPUs (AMD EPYC).", "Our DFT code, r²SCAN single point with band energies (8 atoms, 128 k-points, bands at 4 k-points): 9 s on 4 vCPUs (Intel Xeon).", "Our DFT code, r²SCAN DFPT Γ-point phonons, permittivity and Born charges with their ground state (8 atoms, 128 k-points, further k-points of its own for the field's response): 27 s on 16 vCPUs (AMD EPYC).", "pydefect, finite-size charge corrections, 19 runs: 2 to 3 s each on 4 vCPUs, summing to 45 s.", "Its runs, timed or not, include those on the perfect crystal, and the semilocal search for the defect's structures."]}}